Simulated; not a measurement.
{"formula": "Rb2Zn2AsP", "space_group": "P-6m2", "property": "point defect", "of": {"defect": "Ba on Rb's site"}, "method": {"name": "r²SCAN+rVV10 supercell at one k-point, searched from several starting structures in PBEsol, corrected for its size, and set against HSE06's band edges", "program": "VASP 6.6.1, with our DFT code for the band edges and the permittivity, and pydefect 0.10.1 for the correction"}, "notes": ["Charges from +1 to −3 were calculated, in a supercell of 54 atoms whose images lie 10.8 Å apart. There, at one mean-value k-point, away from Γ, VASP relaxed 18 defect structures with PBEsol, and then, with r²SCAN+rVV10, the best at each charge that the defect held. A relaxation stops, often at its first step in the second functional, once it is predicted to gain under 4 meV more in the first or 8 meV in the second, and that gain is counted. One that runs out of steps may have up to 50 meV left. The size correction (after Kumagai and Oba) uses a static permittivity of 6.7 to 13.0 by axis.", "Only the nearest neighbours are listed, so longer bonds may be left out."], "caution": "Some of these results are doubtful; see the notes after them.", "structure": {"cell": {"a": 4.144, "c": 10.777}, "sites": [["Rb", "2g", 0, 0, 0.2472], ["Zn", "1c", "1/3", "2/3", 0], ["Zn", "1f", "2/3", "1/3", 0.5], ["As", "1d", "1/3", "2/3", 0.5], ["P", "1e", "2/3", "1/3", 0]], "relaxed_in": "r²SCAN+rVV10", "starting_structure": "a calculated one from the Open Quantum Materials Database"}, "values": {"host_band_gap_eV": 1.18, "stable_charges": [1, 0], "transition_levels": [{"charges": "+1/0", "above_valence_band_eV": 1.16, "below_conduction_band_eV": 0.02, "kind": "shallow donor"}], "formation_energy_with_fermi_level_at_valence_band_top_eV": {"+1": -0.14, "0": 1.02}, "formation_energy_with_fermi_level_in_mid_gap_eV": 0.45, "growth_for_these_energies": {"favours_the_defect": "most", "chemical_potentials_from_elements_at_0_K_eV": {"Ba": -1.6, "Rb": -0.32}, "in_equilibrium_with": ["the phases into which the crystal would decompose, in its place", "solid RbZnAs (structure by analogy)", "solid RbZnP (structure by analogy)", "solid BaZn₁₃ from the Materials Project", "solid Ba₂ZnAs₂ from the Materials Project", "solid BaZn₂P₂ (structure by analogy)"]}}, "ground_state": {"method": "r²SCAN+rVV10", "program": "our DFT code", "energy_above_hull_meV_per_atom": 7, "magnetic_order": "none"}, "notes_on_the_results": {"notes": ["Aligned by the mean electrostatic potential, HSE06's valence-band top lies 0.23 eV below r²SCAN+rVV10's, and its conduction-band bottom 0.14 eV above r²SCAN+rVV10's, whose gap is 0.81 eV with the supercell's settings. Unless it is said below, a deep level stays put while those edges move, so its depth changes by that edge's shift.", "The level (+1/0) is shallow: no deeper state of its electron was found by a search that began in PBEsol, and a hydrogen-like model with a calculated band mass of 0.16 free-electron masses binds it by roughly 0.02 eV.", "At a charge of +1, it has 3 P at 3.44 Å, 3 As at 3.49 Å, 6 Zn at 3.54 to 3.61 Å and 6 Rb at 4.24 Å, where Rb had 6 Zn at 3.58 to 3.63 Å, 3 P at 3.58 Å, 3 As at 3.63 Å and 6 Rb at 4.14 Å.", "These energies put the crystal 7 meV per atom above its competing phases of other formulas, which is within the functional's error, so it is taken as level with them, which narrows the chemical potentials' range or fixes them.", "At a charge of −1 the extra electrons spread widely from each of the search's usual starting structures that settled in PBEsol, whose conduction band lies too low. So four distorted starting structures were relaxed again at a k-point where that band lies 0.20 eV higher. None gave a settled structure with those electrons localised in the gap. A DX centre isn't ruled out.", "With the Fermi level at the valence-band top, the formation energy is 2.76 eV at a charge of −1, 4.79 eV at −2 and 7.13 eV at −3. By these runs those charges are never stable, and in a larger cell the defect may not keep them.", "With the Fermi level less than 0.14 eV above the valence-band top its energy is below zero, so it would form until it had pushed the Fermi level back.", "The remaining notes are on the crystal's structure and ground state.", "At its size, the gap in r²SCAN+rVV10 is typically 20 to 40% too narrow, by our tests, and can be under half the real one."], "on_the_method": {"known_error": "Twenty donors' levels were 0.15 eV from measured ones on average, but the seven deeper than 0.1 eV were 0.4 off and the worst 1.4; formation energies were 0.5 eV off for Schottky and Frenkel pairs, nearly all in halides, and a like calculation of neutral oxygen vacancies was 0.8 eV off."}}, "run_times": {"this_property": ["Our DFT code, r²SCAN single point, 2 runs (6 atoms): 12 s (324 k-points) and 13 s (108 k-points) on 4 vCPUs (Intel Xeon).", "Our DFT code, r²SCAN single point with band energies, 3 runs (6 atoms): from 11 s (192 k-points, bands at 3 k-points) to 33 s (192 k-points, bands at 87 k-points) on 4 vCPUs (Intel Xeon), summing to 56 s.", "Our DFT code, HSE06 single point with band energies (6 atoms, 147 k-points, bands at 1 k-point): 38 s on 16 vCPUs (Intel Xeon).", "Our DFT code, r²SCAN DFPT Γ-point phonons, permittivity and Born charges with their ground state (6 atoms, 192 k-points, 3,200-point k-mesh for the density and further k-points of its own for the field's response): 1.7 min on 16 vCPUs (Intel Xeon).", "pydefect, finite-size charge corrections, 20 runs: 2 to 3 s each on 4 vCPUs, summing to 42 s.", "Its runs, timed or not, include those on the perfect crystal, and any on an element, but not those behind its hull of competing phases."]}}